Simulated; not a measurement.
{"formula": "MnSn5Se6", "space_group": "C2/m", "property": "surface energy and band edges", "of": {"face": "(1 3 1)", "termination": "Se, with MnSn5Se4 at 0.21 Å beneath it as cut"}, "method": {"name": "r²SCAN+rVV10 on a slab", "program": "dft", "known_error": "Magnets with a gap are untested, and on ten faces of other crystals ionisation energies were on average 0.8 eV too low in r²SCAN and 0.4 eV off in HSE06, and up to 1.7 and 1.1 too low."}, "notes": ["The slab was started in the crystal's magnetic order, and no other was tried at the face.", "The moments are sizes, for each element's outermost atoms, however deep those lie. Each is within a sphere whose radius is about 0.4 of its atom's shortest bond, so a change in that bond at the face changes the value by that alone.", "The cut breaks 9.5 Sn–Se (2.88 to 3.20 Å) and 1.9 Mn–Se (2.74 Å) bonds per nm², for the two new faces together.", "The slab's atoms weren't shaken in DFT, so any distortion that orders the orbitals at the face may have been missed. In our tests with a U on six faces whose ions have a choice of orbitals, shaking lowered two surface energies, by 12 and 23%.", "The slab is bare and stoichiometric. A learned potential (PET-OMat) chose its cut and starting positions, from which r²SCAN+rVV10 relaxed it, with its middle held. A reconstruction may have been missed.", "The values leave out spin–orbit coupling.", "The remaining notes are on the crystal's structure and ground state.", "r²SCAN+rVV10 can choose the wrong magnetic order, or give one to a crystal that really has none."], "caution": "Some of these results are doubtful; see the notes after them.", "values": {"surface_energy_J_per_m2": 0.33, "ionisation_energy_eV": 4.15, "electron_affinity_eV": 3.86, "gap_at_face_eV": 0.28, "tensile_surface_stress_averaged_over_directions_N_per_m": 0.1, "outer_atoms_move_out_from_slab_middle_A": {"Se": -0.23}, "moment_within_spheres_of_topmost_atoms_μB": {"Mn": 4.32}, "their_moment_within_spheres_in_the_crystal_μB": {"Mn": 4.42}}, "structure": {"cell": {"a": 7.26, "b": 12.461, "c": 7.258, "beta": 109.3}, "sites": [["Mn", "2a", 0, 0, 0], ["Sn", "2d", 0, 0.5, 0.5], ["Sn", "4g", 0, 0.3294, 0], ["Sn", "4h", 0, 0.1628, 0.5], ["Se", "4i", 0.2331, 0, 0.7523], ["Se", "8j", 0.2316, 0.1549, 0.2314]], "relaxed_in": "r²SCAN+rVV10", "starting_structure": "a calculated one from the Alexandria database", "slab": {"atoms": 144, "thickness_A": 17.7, "surface_cell": {"a": 12.55, "b": 17.25, "gamma": 75.8}}}, "ground_state": {"method": "r²SCAN+rVV10", "program": "dft", "energy_above_hull_meV_per_atom": 61, "magnetic_order": "antiferromagnetic"}, "notes_on_the_results": {"notes": ["HSE06 wasn't run on this slab, and so gives no band edges, but it gives the crystal a gap of 0.40 eV.", "The surface stress isn't converged with thickness: a thinner slab gives -0.2 N/m.", "The remaining notes are on the crystal's structure and ground state.", "Calculated moments can open a gap as narrow as this crystal's in one that is really a metal, as r²SCAN's do in TaSe₂, though a real gap may also be wider."]}, "run_times": {"this_property": ["The learned potential PET-OMat, first guess at the structure, which DFT may not use (24 atoms): 12 s on 4 vCPUs (AMD EPYC).", "The learned potential PET-OMat, screening and relaxations of candidate slabs, 5 runs: from 90 s (at most 96 atoms, 1 face) to 8.6 min (at most 96 atoms, 14 faces) on 16 vCPUs (AMD EPYC), summing to 18 min.", "r²SCAN+rVV10 relaxation in a fixed cell, 4 runs (spin-polarised, cell with vacuum): from 4.8 min (96 atoms, 4 k-points, 4 steps) to 11 min (96 atoms, 8 k-points, 6 steps) on 16 vCPUs (Intel Xeon), summing to 28 min.", "r²SCAN+rVV10 relaxation in a fixed cell, 2 runs (144 atoms, 4 k-points, spin-polarised, cell with vacuum): 5.5 min (6 steps) and 5.5 min (7 steps) on 32 vCPUs (Intel Xeon).", "r²SCAN+rVV10 single point, 10 runs (spin-polarised): from 31 s (24 atoms, 72 k-points) to 10 min (96 atoms, 12 k-points, cell with vacuum) on 16 vCPUs, summing to 37 min.", "r²SCAN+rVV10 single point with band energies, 5 runs (spin-polarised): from 9 s (24 atoms, 12 k-points, bands at 1 k-point) to 24 min (96 atoms, 12 k-points, bands at 17 k-points, cell with vacuum) on 16 vCPUs (Intel Xeon), summing to 57 min.", "HSE06 single point with band energies, 2 runs (24 atoms, 12 k-points, bands at 6 k-points, spin-polarised): 61 to 92 s each on 32 vCPUs (Intel Xeon).", "PBEsol+U single point, 2 runs (24 atoms, 4 k-points, spin-polarised): 13 to 17 s each on 4 vCPUs (AMD EPYC).", "PBEsol+U search for the lowest filling of the orbitals (24 atoms, 4 k-points, spin-polarised, light settings): 19 s on 4 vCPUs (AMD EPYC).", "HSE06 single point with band energies (24 atoms, 12 k-points, bands at 5 k-points, spin-polarised): 74 s on 32 vCPUs (AMD EPYC).", "HSE06 single point (48 atoms, 6 k-points, spin-polarised, cell with vacuum): 8.4 min on 16 vCPUs (AMD EPYC).", "Together these used 48 vCPU-hours.", "These runs were for 3 cuts of its faces together."]}}